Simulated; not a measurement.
{"formula": "Ti3B4", "space_group": "Immm", "property": "surface energy and work function", "of": {"face": "(1 0 1)", "terminations": ["Ti, with B at 0.36 Å and B at 0.74 Å beneath it as cut", "B, with Ti at 0.39 Å and B at 0.78 Å beneath it as cut"]}, "method": {"name": "r²SCAN on a slab", "program": "dft", "known_error": "In our r²SCAN tests, work functions were 0.2 eV too low on average and up to 0.7 (37 faces of 16 crystals), and five elements' mean surface energies within 21% of measurement; compounds' are untested."}, "notes": ["The surface stress is rough: in our test on one face of a metal, it went from 0.8 to 1.9 N/m with the mesh and the thickness.", "The cut breaks 39.3 Ti–B (2.34 to 2.51 Å), 30.6 Ti–Ti (2.85 to 3.03 Å) and 8.7 B–B (1.78 Å) bonds per nm², for the two new faces together.", "The slab's two sides differ, so its energy and stress are their means, and any pair of numbers is in the order of the terminations.", "The slab is bare and stoichiometric. A learned potential (PET-OMat) chose its cut and starting positions, from which r²SCAN relaxed it, with its middle held. A reconstruction may have been missed, and no other thickness was tried."], "values": {"mean_surface_energy_J_per_m2": 3.94, "work_function_eV": [3.77, 4.99], "mean_tensile_surface_stress_averaged_over_directions_N_per_m": 3.3, "outer_atoms_move_out_from_slab_middle_A": [{"Ti": 0.02}, {"B": -0.07}]}, "structure": {"cell": {"a": 3.032, "b": 3.258, "c": 13.72}, "sites": [["Ti", "2a", 0, 0, 0], ["Ti", "4j", 0.5, 0, 0.1852], ["B", "4i", 0, 0, 0.4356], ["B", "4j", 0.5, 0, 0.3682]], "relaxed_in": "r²SCAN", "starting_structure": "a calculated one from the Materials Project", "slab": {"atoms": 28, "thickness_A": 11.8, "surface_cell": {"a": 3.26, "b": 7.21, "gamma": 103.1}}}, "ground_state": {"method": "r²SCAN", "program": "dft", "energy_above_hull_meV_per_atom": 0, "magnetic_order": "none"}, "notes_on_the_results": {"notes": ["Another cut of this face gives 3.8 J/m², as the mean of its two sides."]}, "run_times": {"this_property": ["The learned potential PET-OMat, first guess at the structure, which DFT may not use (7 atoms): 14 s on 4 vCPUs (Intel Xeon).", "The learned potential PET-OMat, screening and relaxations of candidate slabs, 3 runs (at most 112 atoms): from 37 s (1 face) to 2.6 min (14 faces) on 16 vCPUs (AMD EPYC), summing to 3.9 min.", "r²SCAN relaxation in a fixed cell, 5 runs (cell with vacuum): from 29 s (14 atoms, 144 k-points, 5 steps) to 7.6 min (56 atoms, 30 k-points, 6 steps) on 16 vCPUs, summing to 18 min.", "r²SCAN single point, 10 runs: from 15 s (14 atoms, 306 k-points, cell with vacuum) to 3.9 min (56 atoms, 72 k-points, cell with vacuum) on 16 vCPUs, summing to 10 min.", "Together these used 8.6 vCPU-hours.", "These runs were for 5 cuts of its faces together."]}}